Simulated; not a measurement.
{"material": "amorphous SiO₂/largely crystalline HfO₂ with an oxide layer of 75% Nd and 25% Mo", "family": "dipole layers between amorphous silica and largely crystalline hafnia", "design": {"dopant": "Nd", "codopant": "Mo", "share": 25}, "added_cations_1e14_per_cm2": {"Mo": 1.81, "Nd": 5.44}, "method": "Learned potentials made this structure. NEP89 quenched the two films, and PET-MAD relaxed them, and then, with every mass set to 25 u, melted the middle of the stack at 5000 K, held it at 3200 K for 4.5 ps, cooled it to 1400 K in 9 ps and then to 100 K, and relaxed it. r²SCAN in our DFT code at 500 eV (PAW, Γ point, dipole correction) then relaxed it for up to 12 steps, towards 0.12 eV/Å. Atoms tagged 0 stayed where the potentials put them, and those tagged 2 moved as one body. The undoped stacks' and crystalline oxides' values were calculated beforehand in our DFT code, with the same PAW files. A threshold shift is the vacuum step of a blank, which is the same stack with a layer of HfO₂, less this stack's. The learned potential is poor for open 4f shells, so it melted La in place of Nd, and only the DFT relaxation tells the two apart. There Nd is trivalent, with its 4f electrons held in the core, so their levels are left out of the gap.", "check_against_measurements": "This method missed its check: for six elements, differences between mean shifts were 0.32 V off, where 0.25 was allowed and predicting no change gives 0.44. That supports a large change's direction, and not its size. The other quantities are unchecked. No measured shift was compared for Mo. No measured shift was compared for Nd.", "limits": "There is no silicon channel, gate metal or fixed charge, and the layer was put at the interface by hand. The potentials have no explicit long-range electrostatics. PET-MAD's energies favour large dipoles more than r²SCAN's do, so it probably exaggerates differences between layers. The slab's free faces can set its gap. The melt's height is fixed by an assumed volume for each oxide, which the added thickness mostly repeats.", "note": "This is one small glass. Its step scatters from glass to glass by 0.6 to 1.2 V, depending on the layer, so only the mean of many is a prediction. A state's shares are as our DFT code divides it among the atoms, and another division would give other shares.", "caution": "Some of these results are doubtful; see the notes after them.", "zero_of_the_shifts": "The blank only adds HfO₂ to HfO₂, which should shift nothing, yet its vacuum step lies 0.26 ± 0.05 V from that of the stack with no layer, for an unknown cause. So the zero of these shifts is unsure by about that much, and those from the blank were mostly more negative than the measured ones.", "threshold_shift_of_all_cells_V": {"mean": -0.444, "standard_error": 0.076, "cells": 126, "mean_from_the_stack_with_no_layer": -0.181}, "r2SCAN": {"vacuum_step_hafnia_less_silica_eV": -0.956, "slab_gap_eV": 1.945, "highest_filled_state_shares": {"O": 0.95, "Si": 0.0, "Hf": 0.04, "Nd": 0.0, "Mo": 0.0}, "lowest_empty_state_shares": {"O": 0.42, "Si": 0.01, "Hf": 0.0, "Nd": 0.01, "Mo": 0.56}, "threshold_shift_V": -0.472, "largest_force_left_eV_per_angstrom": 0.22, "dopants": {"Mo": {"effective_coordination_number": 3.88, "oxygen_bond_angstrom": 1.756, "share_of_its_oxygens_on_Si": 0.38, "share_of_its_oxygens_on_Hf": 0.25}, "Nd": {"effective_coordination_number": 5.76, "oxygen_bond_angstrom": 2.407, "share_of_its_oxygens_on_Si": 0.37, "share_of_its_oxygens_on_Hf": 0.53}}, "Si_O_Si_bridges": 43, "oxygens_on_one_Si": 11, "O_O_bonds": 0}, "structure_from_the_learned_potentials": {"cell_angstrom": [10.5, 10.5, 30.0], "elements": "O Si Si Si O O O Si O O O Si Si O Si O Si Si Si O Si O O Si O O O Si Si O O O O O Si O O Si O O Si O O O O Si O O Si O O O O Si O Si O O O Si Si O O Si O O O O O O O O O O O O O O O Hf O O O Hf O O O Hf O O Hf O Hf O O O O Hf O O O Hf O O Hf O O Hf Hf Hf O O O Hf O Hf O O O O O Hf Hf Hf Hf O O O Hf Hf O O Hf O O O Hf Hf Hf O Hf O O O O O O Nd O Nd Nd Nd O O O Nd O O Mo O O O O Mo O Nd O", "tags": "00111100000110111001000110100110001110100111110011010100111110001101111012212111111212121221211121122221122121122121221212122111122212221121222111111111111111111111111", "positions_angstrom": [[3.377, 3.662, 5.963], [4.443, 4.417, 6.947], [6.925, 6.315, 9.153], [1.252, 0.178, 15.693], [8.221, 6.498, 12.805], [1.212, 6.422, 11.882], [4.053, 10.207, 8.412], [3.452, 9.07, 7.409], [10.32, 10.194, 5.777], [0.429, 7.787, 7.06], [9.6, 4.135, 7.275], [4.784, 8.196, 12.122], [4.712, 10.226, 9.88], [0.727, 4.237, 5.319], [8.531, 2.432, 12.445], [3.826, 0.806, 10.694], [0.61, 7.87, 11.434], [1.226, 7.245, 8.408], [0.24, 4.218, 8.393], [7.872, 3.895, 12.439], [5.361, 7.169, 6.892], [0.87, 9.965, 8.232], [9.397, 2.346, 5.286], [7.867, 7.688, 11.683], [0.601, 1.189, 10.2], [4.699, 8.564, 6.505], [1.286, 8.961, 12.447], [9.644, 3.925, 5.688], [10.428, 0.563, 8.907], [7.709, 9.475, 11.639], [8.995, 10.408, 9.436], [4.219, 6.012, 6.824], [7.773, 5.666, 7.919], [6.551, 6.678, 5.899], [3.631, 2.193, 11.427], [4.756, 3.214, 10.934], [10.431, 3.701, 9.888], [0.819, 9.331, 6.732], [1.225, 0.198, 17.274], [2.749, 7.837, 8.247], [1.814, 3.294, 6.166], [7.907, 7.064, 10.164], [0.633, 9.181, 15.381], [6.241, 7.566, 12.107], [8.025, 1.55, 11.183], [2.667, 5.691, 12.066], [6.019, 4.172, 6.554], [0.948, 5.666, 8.505], [7.747, 0.11, 10.461], [6.284, 0.138, 9.759], [9.992, 1.498, 7.653], [9.558, 8.112, 11.831], [1.41, 1.772, 5.756], [4.541, 4.492, 9.955], [2.364, 9.515, 6.281], [7.235, 5.285, 6.409], [3.712, 6.944, 12.452], [2.153, 2.818, 11.281], [0.725, 7.894, 9.822], [0.601, 2.634, 10.908], [7.923, 5.118, 13.517], [4.112, 3.984, 8.472], [5.928, 7.349, 8.419], [10.37, 1.303, 6.072], [5.969, 5.241, 9.913], [10.19, 2.639, 12.25], [1.483, 3.366, 7.764], [4.394, 9.163, 13.351], [4.496, 8.831, 10.656], [8.372, 1.607, 13.8], [3.29, 5.292, 10.603], [8.346, 4.826, 5.293], [5.291, 3.928, 20.542], [3.524, 5.285, 22.897], [0.022, 0.034, 22.893], [8.687, 1.348, 21.135], [7.022, 7.812, 22.706], [5.496, 1.598, 15.411], [0.556, 1.24, 14.76], [7.083, 7.8, 20.568], [10.3, 6.954, 18.809], [0.045, 1.675, 19.225], [6.898, 6.98, 18.682], [0.024, 3.811, 24.282], [9.333, 3.006, 16.556], [8.772, 2.517, 24.654], [7.261, 1.311, 19.009], [1.773, 1.148, 23.176], [5.471, 6.529, 20.928], [5.272, 7.77, 24.662], [3.524, 3.81, 24.279], [1.935, 7.569, 17.666], [5.275, 1.147, 23.176], [1.589, 6.806, 20.902], [3.682, 5.76, 18.821], [5.3, 1.393, 20.978], [3.522, 2.558, 22.693], [5.276, 0.276, 19.172], [3.72, 6.156, 15.25], [1.777, 4.957, 24.713], [3.523, 0.032, 22.89], [8.773, 6.403, 23.193], [1.772, 2.517, 24.647], [0.514, 9.474, 19.494], [3.591, 2.861, 20.645], [8.773, 10.214, 24.71], [0.024, 5.287, 22.901], [0.068, 3.209, 20.567], [0.022, 9.067, 24.289], [0.213, 8.501, 17.483], [10.46, 4.481, 19.046], [5.273, 2.516, 24.648], [0.016, 2.562, 22.695], [7.506, 8.713, 16.729], [5.274, 4.956, 24.712], [1.585, 5.647, 18.534], [0.014, 7.814, 22.707], [8.77, 7.771, 24.668], [1.065, 5.038, 16.738], [7.022, 2.56, 22.694], [5.691, 9.213, 20.299], [8.772, 1.15, 23.179], [7.162, 2.819, 20.53], [5.275, 6.399, 23.19], [7.024, 3.809, 24.281], [3.62, 1.811, 18.893], [8.642, 9.113, 20.44], [3.423, 9.814, 19.128], [9.056, 0.316, 19.487], [3.523, 9.065, 24.285], [7.025, 5.285, 22.898], [1.774, 10.212, 24.707], [10.318, 7.788, 20.624], [5.272, 10.212, 24.708], [1.77, 7.771, 24.66], [8.775, 4.958, 24.714], [5.634, 5.358, 19.123], [1.908, 0.613, 19.169], [7.023, 9.065, 24.288], [5.669, 4.968, 16.907], [1.773, 6.4, 23.19], [7.024, 0.032, 22.893], [3.521, 7.81, 22.705], [2.022, 4.025, 20.313], [8.74, 6.64, 21.103], [6.313, 5.097, 14.08], [6.116, 9.972, 17.506], [7.88, 1.496, 16.277], [3.068, 2.797, 15.56], [3.561, 7.835, 20.213], [9.525, 9.971, 13.506], [8.901, 5.127, 17.533], [9.137, 7.501, 16.631], [7.14, 4.047, 18.811], [2.886, 0.026, 15.269], [2.604, 8.142, 14.271], [7.962, 9.743, 15.14], [8.955, 9.963, 17.62], [5.408, 5.894, 15.454], [8.946, 4.874, 14.713], [8.756, 3.872, 20.943], [1.939, 1.393, 21.036], [6.13, 7.466, 15.717], [3.903, 1.537, 14.793], [2.433, 4.694, 13.272], [0.579, 3.807, 14.912], [3.898, 1.887, 13.026]]}, "structure_after_r2SCAN": {"cell_angstrom": [10.5, 10.5, 30.0], "elements": "O Si Si Si O O O Si O O O Si Si O Si O Si Si Si O Si O O Si O O O Si Si O O O O O Si O O Si O O Si O O O O Si O O Si O O O O Si O Si O O O Si Si O O Si O O O O O O O O O O O O O O O Hf O O O Hf O O O Hf O O Hf O Hf O O O O Hf O O O Hf O O Hf O O Hf Hf Hf O O O Hf O Hf O O O O O Hf Hf Hf Hf O O O Hf Hf O O Hf O O O Hf Hf Hf O Hf O O O O O O Nd O Nd Nd Nd O O O Nd O O Mo O O O O Mo O Nd O", "tags": "00111100000110111001000110100110001110100111110011010100111110001101111012212111111212121221211121122221122121122121221212122111122212221121222111111111111111111111111", "positions_angstrom": [[3.377, 3.662, 5.963], [4.443, 4.417, 6.947], [6.959, 6.344, 9.154], [1.632, 0.31, 15.579], [8.259, 6.548, 12.82], [1.216, 6.308, 11.776], [4.053, 10.207, 8.412], [3.452, 9.07, 7.409], [10.32, 10.194, 5.777], [0.429, 7.787, 7.06], [9.6, 4.135, 7.275], [4.826, 8.18, 12.117], [4.727, 10.218, 9.883], [0.727, 4.237, 5.319], [8.706, 2.407, 12.464], [3.852, 0.812, 10.682], [0.674, 7.81, 11.452], [1.226, 7.245, 8.408], [0.24, 4.218, 8.393], [8.131, 3.903, 12.475], [5.361, 7.169, 6.892], [0.87, 9.965, 8.232], [9.397, 2.346, 5.286], [7.919, 7.708, 11.674], [0.687, 1.185, 10.157], [4.699, 8.564, 6.505], [1.372, 8.808, 12.545], [9.644, 3.925, 5.688], [10.428, 0.563, 8.907], [7.77, 9.484, 11.686], [9.012, 10.43, 9.474], [4.219, 6.012, 6.824], [7.773, 5.666, 7.919], [6.551, 6.678, 5.899], [3.736, 2.209, 11.403], [4.858, 3.214, 10.882], [10.469, 3.683, 9.89], [0.819, 9.331, 6.732], [1.714, 0.36, 17.17], [2.749, 7.837, 8.247], [1.814, 3.294, 6.166], [7.972, 7.09, 10.141], [0.908, 9.372, 15.281], [6.273, 7.531, 12.002], [8.075, 1.565, 11.23], [2.72, 5.715, 12.026], [6.019, 4.172, 6.554], [0.948, 5.666, 8.505], [7.772, 0.123, 10.517], [6.308, 0.134, 9.807], [9.992, 1.498, 7.653], [9.626, 8.135, 11.822], [1.41, 1.772, 5.756], [4.608, 4.5, 9.933], [2.364, 9.515, 6.281], [7.235, 5.285, 6.409], [3.693, 6.988, 12.441], [2.256, 2.834, 11.249], [0.763, 7.901, 9.832], [0.712, 2.624, 10.869], [8.273, 5.143, 13.526], [4.112, 3.984, 8.472], [5.928, 7.349, 8.419], [10.37, 1.303, 6.072], [6.032, 5.243, 9.895], [10.355, 2.58, 12.241], [1.483, 3.366, 7.764], [4.571, 9.115, 13.391], [4.49, 8.838, 10.665], [8.613, 1.55, 13.804], [3.377, 5.31, 10.588], [8.346, 4.826, 5.293], [5.899, 4.151, 20.412], [4.212, 5.534, 22.848], [0.711, 0.283, 22.844], [9.303, 1.551, 21.062], [7.711, 8.062, 22.657], [5.876, 1.625, 15.316], [0.965, 1.363, 14.618], [7.758, 8.056, 20.54], [11.231, 7.172, 18.76], [0.711, 1.885, 19.169], [7.421, 7.318, 18.615], [0.712, 4.06, 24.233], [9.668, 3.048, 16.437], [9.46, 2.767, 24.605], [7.875, 1.586, 18.914], [2.462, 1.397, 23.127], [6.14, 6.751, 20.886], [5.961, 8.019, 24.613], [4.212, 4.059, 24.23], [2.358, 7.723, 16.878], [5.964, 1.396, 23.127], [2.3, 7.134, 20.994], [4.227, 6.201, 18.737], [5.97, 1.626, 20.928], [4.21, 2.808, 22.644], [5.873, 0.474, 19.159], [4.187, 6.204, 15.103], [2.466, 5.207, 24.664], [4.212, 0.281, 22.841], [9.462, 6.652, 23.144], [2.461, 2.766, 24.598], [1.161, 9.682, 19.396], [4.239, 3.02, 20.6], [9.462, 10.463, 24.661], [0.713, 5.536, 22.852], [0.801, 3.44, 20.485], [0.711, 9.316, 24.24], [0.702, 8.709, 17.391], [11.311, 4.64, 18.852], [5.962, 2.765, 24.599], [0.704, 2.812, 22.646], [7.979, 8.721, 16.845], [5.962, 5.206, 24.663], [2.234, 5.92, 18.076], [0.703, 8.063, 22.658], [9.459, 8.02, 24.619], [1.527, 5.151, 16.424], [7.71, 2.81, 22.645], [6.344, 9.45, 20.311], [9.461, 1.4, 23.13], [7.828, 3.083, 20.452], [5.964, 6.648, 23.141], [7.713, 4.059, 24.232], [4.245, 1.973, 18.817], [9.311, 9.333, 20.297], [4.041, 9.95, 19.086], [9.67, 0.583, 19.381], [4.212, 9.315, 24.236], [7.714, 5.535, 22.849], [2.463, 10.462, 24.658], [11.039, 8.025, 20.582], [5.961, 10.462, 24.659], [2.459, 8.02, 24.611], [9.464, 5.208, 24.665], [6.221, 5.627, 19.065], [2.532, 0.779, 19.065], [7.712, 9.314, 24.239], [5.912, 5.006, 17.013], [2.462, 6.649, 23.141], [7.713, 0.282, 22.844], [4.21, 8.06, 22.656], [2.704, 4.222, 20.504], [9.439, 6.898, 21.029], [6.786, 4.974, 14.313], [6.709, 10.192, 17.481], [8.208, 1.408, 16.205], [3.407, 2.8, 15.53], [4.25, 8.041, 20.292], [9.799, 9.938, 13.464], [9.59, 5.08, 17.41], [9.649, 7.565, 16.757], [7.806, 4.428, 18.786], [3.253, 0.053, 15.181], [2.826, 8.094, 14.429], [8.389, 9.679, 15.164], [9.465, 10.117, 17.552], [5.833, 5.929, 15.525], [9.462, 5.016, 14.57], [9.474, 4.087, 20.792], [2.618, 1.531, 20.956], [6.629, 7.464, 15.802], [4.259, 1.562, 14.738], [2.529, 4.701, 13.229], [0.929, 3.762, 14.733], [4.107, 1.94, 12.984]]}, "notes_on_the_results": {"known_limit": "Where our DFT code holds a lanthanide's 4f shell in the core, it uses pslibrary's PAW files with an added f projector. That projector was set by agreement with VASP, so a repeat in VASP isn't wholly independent. "}, "run_times": ["melt and quench of 2 cells with the learned potential PET-MAD, 64 runs (167 atoms): 3,159 to 6,174 s each on 4 vCPUs (AMD EPYC).", "r²SCAN relaxation in our DFT code, 128 runs (167 atoms): 173 to 892 s each on 16 vCPUs (AMD EPYC, Intel Xeon).", "HSE06 single point in our DFT code, 4 runs (167 atoms): 528 to 905 s each on 16 vCPUs (AMD EPYC)."]}